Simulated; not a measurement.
{"formula": "CdGaPS", "space_group": "R3m", "property": "point defect", "of": {"defect": "F on S's site"}, "method": {"name": "HSE06 supercell at one k-point, with the atoms held where r²SCAN left them after a search in PBEsol, and corrected for its size", "program": "VASP 6.6.1, with our DFT code for the band gap and the permittivities, and pydefect 0.10.1 for the correction"}, "notes": ["Charges from +1 to −3 were calculated, in a supercell of 48 atoms whose images lie 10.6 Å apart. There, at one mean-value k-point, away from Γ, VASP relaxed 18 defect structures with PBEsol, and then, with r²SCAN, the best at each charge that the defect held. A relaxation stops, often at its first step in the second functional, once it is predicted to gain under 4 meV more in the first or 8 meV in the second, and that gain is counted. One that runs out of steps may have up to 50 meV left. The size correction (after Kumagai and Oba) uses a static permittivity of 10.5 to 10.6 by axis.", "Only the nearest neighbours are listed, so longer bonds may be left out.", "The remaining notes are on the crystal's structure and ground state.", "The gap in r²SCAN is typically 20 to 30% too narrow, by our tests."], "values": {"host_band_gap_eV": 2.13, "stable_charges": [1, -1], "transition_levels": [{"charges": "+1/-1", "above_valence_band_eV": 1.64, "below_conduction_band_eV": 0.49}]}, "structure": {"cell": {"a": 3.949, "c": 19.997}, "sites": [["Cd", "3a", 0, 0, 0], ["Ga", "3a", 0, 0, 0.4949], ["P", "3a", 0, 0, 0.1261], ["S", "3a", 0, 0, 0.6112]], "relaxed_in": "r²SCAN", "starting_structure": "a calculated one, made by putting other elements into a structure from the Materials Project or the Crystallography Open Database and relaxing it with the learned potential PET-OMat"}, "ground_state": {"method": "r²SCAN", "program": "our DFT code", "energy_above_hull_meV_per_atom": 39, "magnetic_order": "none"}, "notes_on_the_results": {"notes": ["VASP then ran HSE06 on three of the defect's structures and on the perfect cell, with the atoms held. Those are the states that were stable in r²SCAN or might become so, and the hybrid hasn't tested any other charge. The valence-band top is the perfect cell's highest level, moved by r²SCAN's step from its k-point to the true top, and the gap of 2.1 eV is HSE06's by our DFT code.", "As the Fermi level rises through the gap, the defect's charge goes from +1 to −1. (+1/−1) lies 1.64 eV above the valence-band top and 0.49 eV below the conduction-band bottom. It takes more than one electron at once (negative U), and there the charge 0 lies 0.12 eV higher.", "Counting from the valence-band top, the study from r²SCAN's energies, in the same gap, has (+1/−1) at 1.51 eV.", "At a charge of +1, it has 1 Ga at 1.99 Å and 3 Cd at 2.68 to 2.73 Å, where S had 1 Ga at 2.33 Å and 3 Cd at 2.54 Å, and lies 0.3 Å off the site. At a charge of −1, it has 1 Ga at 1.87 Å and 3 Cd at 2.53 to 2.65 Å, where S had 1 Ga at 2.33 Å and 3 Cd at 2.54 Å, and lies 0.8 Å off the site."], "on_the_method": {"known_error": "Twenty donors' levels were 0.13 eV from measured ones on average, but the eight deeper than 0.1 eV were 0.3 off and the worst 1.2."}}, "run_times": {"this_property": ["Our DFT code, r²SCAN single point (4 atoms, 108 k-points): 5 s on 4 vCPUs (AMD EPYC).", "Our DFT code, HSE06 single point (4 atoms, 108 k-points): 11 s on 16 vCPUs (AMD EPYC).", "Our DFT code, r²SCAN single point with band energies (4 atoms, 256 k-points, bands at 4 k-points): 8 s on 4 vCPUs (AMD EPYC).", "Our DFT code, r²SCAN DFPT Γ-point phonons, permittivity and Born charges with their ground state (4 atoms, 196 k-points, 784-point k-mesh for the density and further k-points of its own for the field's response): 95 s on 4 vCPUs (AMD EPYC).", "pydefect, finite-size charge corrections, 21 runs: 2 to 3 s each on 4 vCPUs, summing to 48 s.", "Its runs, timed or not, include those on the perfect crystal, and the semilocal search for the defect's structures."]}}